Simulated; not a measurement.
{"material": "amorphous SiO₂/largely crystalline HfO₂ with an oxide layer of 75% La and 25% Nb", "family": "dipole layers between amorphous silica and largely crystalline hafnia", "design": {"dopant": "Nb", "codopant": "La", "share": 75}, "added_cations_1e14_per_cm2": {"La": 5.44, "Nb": 1.81}, "method": "Learned potentials made this structure. NEP89 quenched the two films, and PET-MAD relaxed them, and then, with every mass set to 25 u, melted the middle of the stack at 5000 K, held it at 3200 K for 4.5 ps, cooled it to 1400 K in 9 ps and then to 100 K, and relaxed it. r²SCAN at 500 eV (PAW, Γ point, dipole correction) then relaxed it for up to 12 steps, towards 0.12 eV/Å. Atoms tagged 0 stayed where the potentials put them, and those tagged 2 moved as one body. The undoped stacks' and crystalline oxides' values were calculated beforehand in the DFT code, with the same PAW files. A threshold shift is the vacuum step of a blank, which is the same stack with a layer of HfO₂, less this stack's.", "check_against_measurements": "This method missed its check: for six elements, differences between mean shifts were 0.32 V off, where 0.25 was allowed and predicting no change gives 0.44. That supports a large change's direction, and not its size. The other quantities are unchecked. No measured shift was compared for Nb.", "limits": "There is no silicon channel, gate metal or fixed charge, and the layer was put at the interface by hand. The potentials have no explicit long-range electrostatics. PET-MAD's energies favour large dipoles more than r²SCAN's do, so it probably exaggerates differences between layers. The slab's free faces can set its gap. The melt's height is fixed by an assumed volume for each oxide, which the added thickness mostly repeats.", "note": "This is one small glass. Its step scatters from glass to glass by 0.6 to 1.2 V, depending on the layer, so only the mean of many is a prediction. A state's shares are as the DFT code divides it among the atoms, and another division would give other shares.", "zero_of_the_shifts": "The blank only adds HfO₂ to HfO₂, which should shift nothing, yet its vacuum step lies 0.26 ± 0.05 V from that of the stack with no layer, for an unknown cause. So the zero of these shifts is unsure by about that much, and those from the blank were mostly more negative than the measured ones.", "threshold_shift_of_all_cells_V": {"mean": -0.548, "standard_error": 0.065, "cells": 128, "mean_from_the_stack_with_no_layer": -0.283}, "r2SCAN": {"vacuum_step_hafnia_less_silica_eV": -0.84, "slab_gap_eV": 4.013, "highest_filled_state_shares": {"O": 0.93, "Si": 0.03, "Hf": 0.0, "Nb": 0.0, "La": 0.04}, "lowest_empty_state_shares": {"O": 0.35, "Si": 0.02, "Hf": 0.01, "Nb": 0.54, "La": 0.08}, "threshold_shift_V": -0.499, "largest_force_left_eV_per_angstrom": 0.097, "dopants": {"La": {"effective_coordination_number": 6.02, "oxygen_bond_angstrom": 2.446, "share_of_its_oxygens_on_Si": 0.4, "share_of_its_oxygens_on_Hf": 0.5}, "Nb": {"effective_coordination_number": 3.94, "oxygen_bond_angstrom": 1.861, "share_of_its_oxygens_on_Si": 0.25, "share_of_its_oxygens_on_Hf": 0.12}}, "Si_O_Si_bridges": 41, "oxygens_on_one_Si": 13, "O_O_bonds": 0}, "structure_from_the_learned_potentials": {"cell_angstrom": [10.5, 10.5, 30.0], "elements": "O Si O O O O Si O O O Si O O O Si O O Si O Si O Si O O O Si O Si Si O Si Si O O O O Si O O O O O Si O O O O O Si Si Si Si O O O O O O O O Si O O Si Si Si O O Si O Si O Hf O O O Hf Hf Hf O O O Hf Hf O O O Hf Hf O O Hf O O O O Hf O O Hf Hf Hf O O O O O O Hf O Hf O O O O O Hf O Hf Hf O Hf O Hf O O O O O O Hf O Hf O O O O O Hf Hf O O O O O Nb O Nb La O La O La O La O La O O O O O O O O La", "tags": "1010111101100101101110101000101111011100001000010010101001000001011011002222222111221221121211111221122211222111212121212121212122112212121112111111111111111111111111", "positions_angstrom": [[8.076, 1.997, 13.554], [9.276, 6.598, 8.934], [1.254, 10.45, 10.619], [2.996, 5.014, 5.217], [7.436, 9.959, 13.331], [8.431, 7.605, 13.359], [2.504, 0.58, 17.552], [4.176, 4.524, 12.135], [1.563, 6.036, 6.948], [8.503, 6.115, 10.261], [10.291, 0.233, 11.326], [9.256, 2.443, 7.502], [2.486, 1.594, 8.942], [3.697, 0.732, 11.258], [8.118, 1.306, 7.391], [9.572, 1.408, 10.373], [5.477, 1.343, 13.256], [5.619, 5.34, 8.488], [3.051, 2.312, 13.285], [2.75, 0.355, 9.999], [1.99, 2.105, 17.55], [3.418, 9.474, 7.472], [9.578, 7.656, 19.115], [8.483, 7.932, 8.416], [3.559, 10.189, 13.665], [4.455, 5.193, 5.92], [5.246, 6.572, 5.558], [1.819, 4.564, 6.285], [3.937, 1.024, 12.845], [4.248, 5.209, 7.578], [3.724, 9.531, 15.144], [0.674, 3.66, 10.413], [1.99, 4.666, 13.644], [8.212, 5.43, 15.704], [0.328, 7.123, 8.881], [7.252, 5.072, 12.265], [9.631, 1.663, 14.032], [2.051, 3.368, 11.125], [0.644, 3.569, 8.789], [4.739, 2.2, 7.634], [10.146, 8.079, 6.507], [4.772, 8.794, 6.896], [7.994, 8.752, 12.285], [6.522, 4.073, 7.969], [7.016, 1.912, 6.357], [3.622, 9.763, 9.074], [6.17, 6.789, 8.016], [7.105, 1.088, 11.308], [5.922, 2.996, 6.878], [5.887, 7.631, 6.643], [7.969, 1.819, 10.191], [8.675, 8.676, 6.99], [3.354, 0.223, 16.214], [8.685, 10.321, 7.039], [10.13, 4.344, 11.317], [0.257, 4.085, 6.182], [2.465, 3.141, 6.806], [3.712, 0.495, 18.712], [2.119, 8.528, 7.325], [7.323, 1.287, 8.806], [10.026, 3.853, 7.635], [3.101, 0.407, 6.738], [5.366, 3.873, 5.618], [7.474, 4.912, 10.705], [0.922, 7.451, 7.387], [6.995, 0.968, 12.911], [7.864, 3.425, 10.225], [9.201, 5.213, 8.036], [2.856, 3.792, 12.568], [5.938, 5.302, 10.074], [3.167, 1.871, 7.486], [7.318, 8.254, 6.153], [9.732, 2.443, 23.253], [8.377, 9.446, 24.713], [3.126, 5.942, 24.723], [8.376, 5.942, 24.715], [9.744, 5.941, 23.246], [7.075, 4.19, 24.352], [9.744, 9.444, 23.244], [0.074, 5.281, 17.303], [1.286, 10.063, 17.786], [7.002, 5.905, 20.952], [1.83, 7.692, 24.353], [7.081, 7.693, 24.344], [4.2, 7.581, 19.065], [8.318, 0.706, 22.763], [5.927, 2.444, 24.781], [0.264, 2.482, 19.129], [0.395, 5.939, 19.288], [3.068, 4.185, 22.772], [7.075, 4.645, 18.689], [1.822, 0.694, 24.36], [6.768, 0.475, 19.174], [4.267, 9.437, 21.132], [4.339, 5.997, 21.141], [9.456, 0.628, 18.925], [8.294, 7.572, 20.658], [0.674, 2.443, 24.783], [5.597, 4.19, 22.968], [8.604, 0.852, 17.04], [3.104, 4.352, 20.625], [4.492, 5.943, 23.251], [0.348, 4.19, 22.97], [5.936, 5.948, 24.773], [0.377, 6.744, 14.248], [9.522, 2.406, 21.012], [3.08, 7.695, 22.769], [5.596, 0.697, 22.968], [4.48, 2.444, 23.26], [7.45, 2.459, 17.046], [3.069, 0.538, 20.72], [7.653, 9.622, 16.855], [5.937, 9.441, 24.774], [6.954, 2.585, 20.605], [5.607, 7.694, 22.957], [1.517, 7.633, 19.028], [7.075, 0.695, 24.352], [1.302, 1.12, 20.087], [4.491, 9.444, 23.252], [0.361, 9.327, 19.401], [3.118, 2.446, 24.741], [2.935, 7.689, 20.594], [8.319, 4.184, 22.764], [8.081, 4.221, 20.665], [0.685, 5.946, 24.777], [1.71, 9.333, 20.87], [3.126, 9.446, 24.724], [3.93, 2.427, 20.996], [0.348, 0.697, 22.969], [3.067, 0.706, 22.774], [5.64, 6.157, 19.413], [4.351, 4.539, 19.054], [1.823, 4.19, 24.359], [8.368, 2.444, 24.732], [9.962, 2.647, 17.228], [0.359, 7.693, 22.96], [6.789, 7.943, 19.469], [8.332, 7.695, 22.759], [8.136, 0.87, 20.573], [8.603, 4.271, 17.267], [9.212, 9.487, 21.017], [0.684, 9.44, 24.776], [9.578, 5.935, 21.069], [2.957, 5.724, 15.894], [9.464, 4.199, 19.22], [2.168, 6.745, 14.276], [10.252, 3.108, 14.402], [4.849, 5.512, 16.065], [9.257, 5.213, 13.496], [5.027, 3.754, 16.367], [7.365, 7.826, 15.431], [2.977, 7.177, 12.724], [5.218, 6.578, 12.173], [9.557, 0.684, 15.305], [1.388, 3.773, 16.028], [1.535, 4.006, 19.396], [5.576, 2.598, 18.534], [2.617, 8.356, 15.232], [5.799, 6.6, 17.266], [6.742, 8.234, 11.455], [1.819, 5.961, 20.842], [5.18, 8.986, 15.561], [9.303, 9.439, 11.468], [5.57, 6.197, 14.509], [10.441, 0.934, 12.789], [5.511, 9.293, 18.097]]}, "structure_after_r2SCAN": {"cell_angstrom": [10.5, 10.5, 30.0], "elements": "O Si O O O O Si O O O Si O O O Si O O Si O Si O Si O O O Si O Si Si O Si Si O O O O Si O O O O O Si O O O O O Si Si Si Si O O O O O O O O Si O O Si Si Si O O Si O Si O Hf O O O Hf Hf Hf O O O Hf Hf O O O Hf Hf O O Hf O O O O Hf O O Hf Hf Hf O O O O O O Hf O Hf O O O O O Hf O Hf Hf O Hf O Hf O O O O O O Hf O Hf O O O O O Hf Hf O O O O O Nb O Nb La O La O La O La O La O O O O O O O O La", "tags": "1010111101100101101110101000101111011100001000010010101001000001011011002222222111221221121211111221122211222111212121212121212122112212121112111111111111111111111111", "positions_angstrom": [[8.152, 2.034, 13.556], [9.276, 6.598, 8.934], [1.298, 10.45, 10.613], [2.996, 5.014, 5.217], [7.486, 10.007, 13.319], [8.45, 7.645, 13.296], [2.709, 0.71, 17.515], [4.281, 4.58, 12.142], [1.563, 6.036, 6.948], [8.515, 6.12, 10.259], [10.334, 0.265, 11.299], [9.256, 2.443, 7.502], [2.486, 1.594, 8.942], [3.748, 0.783, 11.236], [8.118, 1.306, 7.391], [9.595, 1.385, 10.309], [5.541, 1.437, 13.235], [5.619, 5.34, 8.488], [3.104, 2.386, 13.241], [2.781, 0.371, 10.006], [2.207, 2.238, 17.503], [3.418, 9.474, 7.472], [9.815, 7.784, 19.083], [8.483, 7.932, 8.416], [3.656, 10.259, 13.644], [4.455, 5.193, 5.92], [5.246, 6.572, 5.558], [1.819, 4.564, 6.285], [4.005, 1.096, 12.821], [4.248, 5.209, 7.578], [3.86, 9.607, 15.124], [0.75, 3.734, 10.398], [2.048, 4.757, 13.585], [8.435, 5.538, 15.696], [0.328, 7.123, 8.881], [7.318, 5.053, 12.26], [9.726, 1.744, 13.985], [2.152, 3.493, 11.07], [0.644, 3.569, 8.789], [4.739, 2.2, 7.634], [10.146, 8.079, 6.507], [4.772, 8.794, 6.896], [8.028, 8.818, 12.247], [6.522, 4.073, 7.969], [7.016, 1.912, 6.357], [3.622, 9.763, 9.074], [6.17, 6.789, 8.016], [7.16, 1.122, 11.311], [5.922, 2.996, 6.878], [5.887, 7.631, 6.643], [8.008, 1.827, 10.172], [8.675, 8.676, 6.99], [3.541, 0.323, 16.179], [8.685, 10.321, 7.039], [10.178, 4.37, 11.294], [0.257, 4.085, 6.182], [2.465, 3.141, 6.806], [3.914, 0.629, 18.675], [2.119, 8.528, 7.325], [7.323, 1.287, 8.806], [10.026, 3.853, 7.635], [3.101, 0.407, 6.738], [5.366, 3.873, 5.618], [7.504, 4.899, 10.7], [0.922, 7.451, 7.387], [7.057, 1.026, 12.914], [7.918, 3.434, 10.178], [9.201, 5.213, 8.036], [2.936, 3.878, 12.538], [5.971, 5.301, 10.066], [3.167, 1.871, 7.486], [7.318, 8.254, 6.153], [9.972, 2.582, 23.218], [8.617, 9.586, 24.679], [3.366, 6.082, 24.689], [8.616, 6.081, 24.68], [9.984, 6.08, 23.212], [7.315, 4.329, 24.318], [9.984, 9.583, 23.21], [0.333, 5.382, 17.278], [1.48, 10.203, 17.747], [7.243, 6.044, 20.924], [2.07, 7.831, 24.318], [7.321, 7.832, 24.31], [4.432, 7.71, 19.04], [8.558, 0.846, 22.728], [6.167, 2.584, 24.746], [0.49, 2.6, 19.087], [0.64, 6.069, 19.252], [3.308, 4.324, 22.737], [7.299, 4.777, 18.668], [2.062, 0.834, 24.326], [6.964, 0.6, 19.187], [4.498, 9.582, 21.092], [4.581, 6.135, 21.111], [9.655, 0.754, 18.892], [8.531, 7.707, 20.616], [0.914, 2.582, 24.748], [5.837, 4.329, 22.934], [8.804, 0.971, 17.013], [3.34, 4.482, 20.592], [4.732, 6.082, 23.216], [0.588, 4.329, 22.935], [6.176, 6.087, 24.738], [0.474, 6.894, 14.188], [9.766, 2.541, 20.976], [3.32, 7.834, 22.734], [5.836, 0.836, 22.934], [4.72, 2.583, 23.225], [7.656, 2.577, 17.042], [3.281, 0.668, 20.694], [7.814, 9.77, 16.82], [6.177, 9.58, 24.74], [7.205, 2.728, 20.582], [5.847, 7.833, 22.922], [1.751, 7.782, 19.011], [7.315, 0.835, 24.317], [1.505, 1.195, 20.026], [4.731, 9.584, 23.218], [0.602, 9.474, 19.39], [3.358, 2.585, 24.706], [3.169, 7.821, 20.567], [8.559, 4.323, 22.73], [8.326, 4.363, 20.632], [0.925, 6.085, 24.742], [1.946, 9.462, 20.868], [3.366, 9.585, 24.69], [4.16, 2.556, 20.951], [0.588, 0.836, 22.935], [3.307, 0.846, 22.739], [5.879, 6.29, 19.383], [4.566, 4.684, 19.021], [2.063, 4.329, 24.325], [8.608, 2.584, 24.697], [10.169, 2.754, 17.193], [0.599, 7.832, 22.925], [7.029, 8.065, 19.422], [8.572, 7.834, 22.724], [8.364, 1.005, 20.545], [8.807, 4.378, 17.248], [9.457, 9.622, 20.989], [0.924, 9.579, 24.741], [9.821, 6.067, 21.032], [3.112, 5.791, 15.802], [9.698, 4.325, 19.177], [2.264, 6.855, 14.254], [10.33, 3.2, 14.334], [5.006, 5.61, 16.038], [9.372, 5.31, 13.45], [5.219, 3.864, 16.34], [7.527, 7.932, 15.425], [3.09, 7.259, 12.707], [5.328, 6.64, 12.183], [9.727, 0.777, 15.267], [1.54, 3.84, 15.933], [1.756, 4.099, 19.422], [5.792, 2.724, 18.541], [2.744, 8.442, 15.23], [5.985, 6.705, 17.224], [6.789, 8.328, 11.389], [2.062, 6.093, 20.797], [5.32, 9.06, 15.52], [9.361, 9.47, 11.463], [5.756, 6.285, 14.493], [10.507, 1.024, 12.725], [5.71, 9.429, 18.086]]}, "run_times": ["melt and quench of 2 cells with the learned potential PET-MAD, 64 runs (166 atoms): 2,450 to 6,468 s each on 4 vCPUs (AMD EPYC, Intel Xeon).", "r²SCAN relaxation, 128 runs (166 atoms): 124 to 1,191 s each on 16 vCPUs (AMD EPYC, Intel Xeon).", "HSE06 single point, 4 runs (166 atoms): 526 to 824 s each on 16 vCPUs (AMD EPYC, Intel Xeon)."]}